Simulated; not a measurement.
{"formula": "TiNi", "space_group": "Pm-3m", "property": "relaxed structure and ground state", "method": {"name": "r²SCAN+rVV10", "program": "dft", "in_general": "The crystal is relaxed with density functional theory in a plane-wave PAW code, using r²SCAN+rVV10, with spin. That is r²SCAN, a meta-GGA functional, with the nonlocal rVV10 term for dispersion forces. DFT starts from a learned potential's guess (PET-MAD or PET-OMat) where that lies near the starting structure, and from the starting structure too where the guess goes far. A few collinear magnetic orders are tried wherever a moment survives, and the relaxation keeps the starting symmetry unless such an order lowers it. All this is at 0 K, for perfectly ordered crystals, without zero-point energy, spin–orbit coupling or a Hubbard U."}, "values": {"volume_Å3_per_atom": 13.23, "density_g_per_cm3": 6.69, "formation_energy_eV_per_atom": -0.328, "cohesive_energy_eV_per_atom": 5.24, "band_gap_eV": 0.0, "magnetic_order": "none"}, "structure": {"cell": {"a": 2.98}, "sites": [["Ti", "1a", 0, 0, 0], ["Ni", "1b", 0.5, 0.5, 0.5]], "relaxed_in": "r²SCAN+rVV10", "starting_structure": "a calculated one from the Materials Project", "before_relaxation": {"space_group": "Pm-3m", "cell": {"a": 2.988}, "sites": [["Ti", "1a", 0, 0, 0], ["Ni", "1b", 0.5, 0.5, 0.5]]}}, "notes_on_the_results": {"notes": ["Relaxed TiNi: space group Pm-3m, 2 atoms in the primitive cell, 13.23 Å³ per atom, 6.69 g/cm³", "Neighbours: Ti has 8 Ni at 2.58 Å and 6 Ti at 2.98 Å. Ni has 8 Ti at 2.58 Å and 6 Ni at 2.98 Å.", "Formation energy: −0.328 eV per atom, from ω-Ti (space group P6/mmm, lower in r²SCAN+rVV10 than its usual form) and ferromagnetic fcc Ni (space group Fm-3m).", "Cohesive energy: 5.24 eV per atom, from free atoms. The elements' own are Ti 4.92, Ni 4.91. The calculated values leave out spin–orbit coupling, which lowers the cohesive energy of this crystal by 0.06 eV per atom, to 5.18. That estimate has only the changes in the elements' own cohesive energies.", "Magnetism: no moments. No lower state came from starting with parallel or opposed spins. The first, coarse run had moments, which died in the relaxation.", "Band gap (r²SCAN+rVV10): none, so it is a metal. The density of states at the Fermi level, averaged over about 0.1 eV, is 1.22 per eV per atom."]}, "run_times": {"this_calculation": ["r²SCAN+rVV10 single point, 12 runs: from 1 s (2 atoms, 2,048 k-points, light settings) to 71 s (4 atoms, 1,024 k-points, spin-polarised, light settings) on 4 vCPUs, summing to 3.7 min.", "r²SCAN+rVV10 relaxation, 3 runs (2 atoms): from 11 s (8,788 k-points, 3 steps) to 56 s (3,456 k-points, spin-polarised, 4 steps) on 4 vCPUs, summing to 93 s.", "r²SCAN+rVV10 single point with band energies (2 atoms, 13×13×13 k-mesh, bands at 288 k-points): 5 s on 4 vCPUs (Intel Xeon).", "Together these used 21 vCPU-minutes."]}}